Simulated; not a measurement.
{"formula": "Ca2Mn(BO3)2", "space_group": "P-1", "property": "Bader charges", "method": {"name": "r²SCAN+U (U = 1.7 eV on Mn), with Bader's analysis of the density", "program": "our DFT code", "known_error": "In our tests on over 100 crystals, our DFT code's and VASP's mean charges of an element differed by 0.01 e in the median, and by about 0.3 e at most, in perchlorates, where our DFT code's match a calculation with all the electrons."}, "notes": ["A Bader charge is not an oxidation state: in a salt it's usually smaller, and in an alloy it also counts how the atoms share the space.", "Our own script averages the atoms' charges, and gives any maximum of the density on a bond between two like atoms of a non-metal or metalloid to those atoms.", "The remaining notes are on the crystal's structure and ground state.", "In our tests on oxides of divalent Mn or Ni, the gap in r²SCAN with a U was mostly too narrow, by up to 1.8 eV.", "r²SCAN+U can choose the wrong magnetic order, or give one to a crystal that really has none."], "structure": {"cell": {"a": 5.049, "b": 5.107, "c": 6.015, "alpha": 113.35, "beta": 91.77, "gamma": 119.53}, "sites": [["Ca", "2i", 0.2751, 0.4695, 0.6821], ["Mn", "1a", 0, 0, 0], ["B", "2i", 0.3394, 0.7912, 0.2468], ["O", "2i", 0.1923, 0.5134, 0.2931], ["O", "2i", 0.2209, 0.9966, 0.3086], ["O", "2i", 0.4241, 0.1557, 0.8671]], "relaxed_in": "r²SCAN+U (U = 1.7 eV on Mn)", "starting_structure": "a calculated one from the Alexandria database"}, "values": {"mean_charges_e": {"Ca": 1.63, "Mn": 1.56, "B": 2.39, "O": -1.6}, "mean_basin_volumes_Å3": {"Ca": 11.7, "Mn": 9.5, "B": 1.5, "O": 13.8}}, "ground_state": {"method": "r²SCAN+U", "program": "our DFT code", "energy_above_hull_meV_per_atom": 24, "magnetic_order": "antiferromagnetic"}, "run_times": {"this_property": ["Our DFT code, r²SCAN+U single point with Bader charges (22 atoms, 168 k-points, spin-polarised): 46 s on 16 vCPUs (AMD EPYC)."]}}